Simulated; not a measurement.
{"formula": "Ni3(O2)4", "space_group": "R-3", "property": "surface energy and work function", "of": {"face": "(0 1 -1 2)", "termination": "half a plane of NiO2, with O at 0.60 Å beneath it as cut"}, "method": {"name": "r²SCAN on a slab", "program": "dft", "known_error": "In our r²SCAN tests on four faces of Fe and Ni, work functions were 0.25 to 1.0 eV too low, and Fe's mean surface energy matched measurement; other magnets' are untested."}, "notes": ["The slab was started in the crystal's magnetic order, and no other was tried at the face.", "The surface stress is rough: in our test on one face of a metal, it went from 0.8 to 1.9 N/m with the mesh and the thickness.", "The moments are sizes, for each element's outermost atoms, however deep those lie. Each is within a sphere whose radius is about 0.4 of its atom's shortest bond, so a change in that bond at the face changes the value by that alone.", "The cut leaves half of one plane on each side, and a face that ends in a whole plane can have very different values.", "The cut breaks 16.2 Ni–O (1.97 to 2.00 Å) and 3.2 O–O (1.46 Å) bonds per nm², for the two new faces together.", "The slab's atoms weren't shaken in DFT, so any distortion that orders the orbitals at the face may have been missed. In our tests with a U on six faces whose ions have a choice of orbitals, shaking lowered two surface energies, by 12 and 23%.", "The slab is bare and stoichiometric. A learned potential (PET-OMat) chose its cut and starting positions, from which r²SCAN relaxed it. A reconstruction may have been missed, and no other thickness was tried.", "The remaining notes are on the crystal's structure and ground state.", "Without a U, r²SCAN can turn an insulating oxide or halide with moments into a metal.", "r²SCAN can give a metal moments that are too large, or that the real one lacks, and can choose the wrong order."], "caution": "Some of these results are doubtful; see the notes after them.", "values": {"surface_energy_J_per_m2": 0.72, "work_function_eV": 6.22, "tensile_surface_stress_averaged_over_directions_N_per_m": 0.4, "outer_atoms_move_out_from_slab_middle_A": {"O": -0.07, "Ni": -0.73}, "moment_within_spheres_of_topmost_atoms_μB": {"Ni": 0.59}, "their_moment_within_spheres_in_the_crystal_μB": {"Ni": 1.29}}, "structure": {"cell": {"a": 6.619, "c": 7.949}, "sites": [["Ni", "9d", 0.5, 0, 0.5], ["O", "6c", 0, 0, 0.0917], ["O", "18f", 0.0493, 0.4332, 0.026]], "relaxed_in": "r²SCAN", "starting_structure": "a calculated one from the Open Quantum Materials Database", "slab": {"atoms": 88, "thickness_A": 13.1, "surface_cell": {"a": 8.09, "b": 8.09, "gamma": 109.9}}}, "ground_state": {"method": "r²SCAN", "program": "dft", "energy_above_hull_meV_per_atom": 182, "magnetic_order": "ferrimagnetic"}, "notes_on_the_results": {"notes": ["Relaxing moves O atoms by up to 1.0 Å, so the values are of a face that has rearranged, and may no longer end as it was cut.", "In r²SCAN+U (U = 2.4 eV on Ni) the crystal is a metal. Here it's relaxed and cut without the U, which our slabs keep only for closed shells, or for magnets with a clear gap. The slab's d or f electrons may still have settled in other orbitals than the crystal's, which isn't checked directly.", "The remaining notes are on the crystal's structure and ground state.", "In its magnetic order, a distortion strains the crystal by up to 0.2%, which is averaged out in the structure that is given."]}, "run_times": {"this_property": ["The learned potential PET-OMat, first guess at the structure, which DFT may not use (11 atoms): 8 s on 4 vCPUs (Intel Xeon).", "The learned potential PET-OMat, screening and relaxations of candidate slabs, 3 runs (at most 96 atoms): from 2.3 min (1 face) to 6.0 min (12 faces) on 16 vCPUs (AMD EPYC), summing to 13 min.", "r²SCAN relaxation in a fixed cell (33 atoms, 64 k-points, spin-polarised, cell with vacuum, 6 steps): 8 s on one H100 GPU.", "r²SCAN relaxation in a fixed cell, 3 runs (spin-polarised, cell with vacuum): from 4.0 min (88 atoms, 25 k-points, 7 steps) to 6.9 min (44 atoms, 48 k-points, 9 steps) on 16 vCPUs (AMD EPYC), summing to 16 min.", "r²SCAN single point, 2 runs (spin-polarised): 5 s (11 atoms, 2,016 k-points) and 9 s (33 atoms, 144 k-points, cell with vacuum) on one H100 GPU.", "r²SCAN single point, 5 runs (spin-polarised): from 48 s (11 atoms, 2,160 k-points) to 6.4 min (88 atoms, 49 k-points, cell with vacuum) on 16 vCPUs (AMD EPYC), summing to 20 min.", "Together these used 13 vCPU-hours and 22 s of an H100.", "These runs were for 4 cuts of its faces together."]}}